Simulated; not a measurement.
{"formula": "KAg3Mg4F12", "space_group": "Im-3", "property": "band gap", "method": {"name": "HSE06, without phonons or spin–orbit coupling, but for the values that name the coupling", "program": "dft"}, "structure": {"cell": {"a": 7.848}, "sites": [["K", "2a", 0, 0, 0], ["Ag", "6b", 0, 0.5, 0.5], ["Mg", "8c", 0.25, 0.25, 0.25], ["F", "24g", 0, 0.2214, 0.2755]], "relaxed_in": "r²SCAN", "starting_structure": "a calculated one from the Alexandria database"}, "values": {"band_gap_eV": 4.59, "gap_type": "direct", "valence_top_at": "Γ", "conduction_bottom_at": "Γ", "least_direct_gap_eV": 4.59, "band_gap_with_spin_orbit_eV": 4.5}, "ground_state": {"method": "r²SCAN", "program": "dft", "energy_above_hull_meV_per_atom": 2, "band_gap_eV": 3.06, "magnetic_order": "none"}, "notes_on_the_results": {"notes": ["The gap with spin–orbit coupling is HSE06's, less the 0.09 eV that the coupling takes from the gap in r²SCAN on this structure."], "on_the_method": {"known_error": "In our tests on ten ionic halides to which it gave 4 to 6 eV, HSE06 was 1.1 to 2.6 eV narrower than the measured band gap."}}, "run_times": {"this_property": ["HSE06 single point with band energies (20 atoms, 3×3×3 k-mesh, bands at 4 k-points): 19 s on 16 vCPUs (Intel Xeon).", "r²SCAN+SOC single point with band energies (20 atoms, 32 k-points, with a search for the band edges over many further k-points): 7 s on 16 vCPUs (Intel Xeon).", "Together these used 6.9 vCPU-minutes.", "Of these, the runs added for a study of the band edges with spin–orbit coupling (methods run: r²SCAN+SOC) used 1.9 vCPU-minutes.", "A calculation may also rest on runs that weren't added for it."]}}